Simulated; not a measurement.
{"defect": "C in place of Si", "passivant": "H", "place": "3.4 Å into the Si₀.₇₅Ge₀.₂₅ from interface 1, the (001) interface of Si₀.₇₅Ge₀.₂₅ under Si", "stack": "Si₀.₇₅Ge₀.₂₅ on Si(001)", "series": ["H beside an impurity on one Si site of Si₀.₇₅Ge₀.₂₅ (at Si97) in a stack of Si₀.₇₅Ge₀.₂₅ on Si(001), by the impurity"], "model": "The clean cell has 240 atoms and is 12.2 × 12.2 Å in the plane. It repeats 17 Å of Si₀.₇₅Ge₀.₂₅ and 16 Å of Si, with no vacuum. The cell is a coherent (001) superlattice of 17 Å of Si₀.₇₅Ge₀.₂₅ and 16 Å of Si, with Si's r²SCAN lattice constant in the plane (a = 5.444 Å). The Si₀.₇₅Ge₀.₂₅ is compressed by 0.9%. The alloy is quasi-random, with nearly its mean composition in each plane, and its band edges are those of a small cell that was chosen to match larger random ones'. It was built from the ideal lattices, and r²SCAN relaxed its atoms and, with the alloy ordered, its period.", "method": "Plane-wave PAW DFT in our DFT code, with waves that fade out about a cutoff of 510 eV and end at 561, the one k-point (¼, ¼, ¼) and 0.01 eV of Gaussian smearing. The meta-GGA r²SCAN and the screened hybrid HSE06 each relaxed all the atoms, at a fixed lattice. The learned potential PET-MAD, which knows no charge, relaxed 46 starts of the bare defect and 78 with the passivant, and proposed their forms. Rough neutral single points, and then the relaxed states' orbitals, suggested which charges could be stable with the Fermi level between about -0.3 and 1.1 eV on HSE06's scale below. No charge past ±4 was tried, nor past ±2 in a cell that differs from the clean one only by an O atom or an added H. r²SCAN relaxed the likeliest forms, and any that were built by rule, with the charge 0, −1 or −2 when bare and +1, 0 or −1 with the passivant. In each charge that the bare defect or the passivated one held, it also relaxed any new form among the lowest two that another learned potential found from those forms and 32 or more distortions. For the bare and the passivated defect that search had two rounds, whose starts and forms are counted together, repeats included. The second had more and other distortions, and handed up to twice as many forms to r²SCAN. HSE06 relaxed the lowest of them, and further starts. Each charge's lowest state was then solved again with a free spin and a search for lower electronic states. A charge counts only if it stays at the defect, and its periodic images are removed by this study's own solution of Komsa and Pasquarello's model for layered dielectrics. The single points are only of the charges that HSE06 holds. So small a cell can't show a shallow level. A layer's band edges are calculated apart, in the same functional on a k-mesh, and lined up by the potential at its inner atoms. They are the bulk material's, and lack a thin layer's confinement, though a monolayer's are those of the lone sheet. A crystal's have r²SCAN's shift from spin–orbit coupling, which nothing else has, and a glass's lie in the tails of its bands. No energy has vibrations or temperature.", "known_errors": "Against 10 measured activation energies of H₂'s reaction with dangling bonds and of the H's loss, with zero-point terms, HSE06 was 0.35 eV off on average (16% of their size). That missed our marks, but beat predicting no change between like cases. The others' mean misses were: HISS 0.36 eV (17%), r²SCAN 0.39 eV (18%). At the Si and Ge of a channel, its barriers counted from H₂ in the gas were on average 0.33 eV too low (21%), and its energies to free an H atom 0.48 eV too high (18%). Some of the measured barriers count from H₂ dissolved in the oxide, which could move that first error by 0.1 eV (6%) either way. Those are all in Si, SiGe, SiC or SiO₂, and no other material's, passivant's or step's energy was checked. r²SCAN's anharmonic X–H stretches were on average 2.6% from 12 measured ones, some of them on free surfaces. That failed our check, as it did no better between like cases than predicting no change. Against 10 measured levels of dangling bonds at Si and SiC under SiO₂, HSE06 was 0.58 eV off on average (28% of the gap). That failed our check, as it did no better between like cases than predicting no change. On Si its +1/0 levels were on average 0.31 eV too low (28%), and its 0/−1 levels 0.13 eV too high (12%). On SiC those of a C adatom over a second-layer C, which may not be the measured centre, were 2.01 eV too high (62%). Against 46 measured levels of main-group defects in bulk crystals, placed in the middle of such stacks' channels, HSE06 gave a value for 43, and was 0.13 eV off on average (7% of the gap). That missed our marks, but beat predicting no change between like cases. Against 24 measured levels of transition metals placed likewise, HSE06 was 0.18 eV off on average (13% of the gap). That passed our check. Against 7 measured valence offsets of heterojunctions, HSE06 was 0.12 eV off on average (23% of their size). That missed our marks, but beat predicting no change between like cases. HSE06's isotropic hyperfine couplings were a median of 22% from 9 measured ones. That missed our marks, but beat predicting no change between like cases. This stack's HSE06 barrier for holes from Si₀.₇₅Ge₀.₂₅ into Si, as a mean over its interfaces, is 0.04 eV (21%) over the median of 4 laboratories' measurements. A 4×4 k-mesh moved r²SCAN's formation energies of seven defects by up to 0.03 eV (about 1%) in a stack on Si that is 12 Å wide, and a Si vacancy's by 0.18 eV (about 5%) in one of 11 Å. The search for forms had one round unless the method says two, and it can miss a lower one, above all in a glass. After one round, a harder search put some charge over 0.1 eV lower in r²SCAN in 18 of 70 random defects, by 0.55 eV on average (19% of those formation energies) and up to 1.3. After two, a third round did so in 8 of 50 others, by 0.47 eV on average (23% of those formation energies) and up to 1.0. A state with fewer than two unpaired electrons had our DFT code's light search for lower electronic states, and its standard one lowered none of 180 such states. In 139 defects, VASP's r²SCAN levels on the same structures differed by 0.02 eV on average (0.8% of the first layer's HSE06 gap). In 73 cases drawn at random, a wider search from another seed found a passivated form over 0.1 eV lower in r²SCAN for 21, by up to 3.44 eV (74% of its binding energy). In 69 cases, VASP's r²SCAN binding energy on the same structures differed by 0.03 eV on average (0.5%).", "notes": ["The lone interstitial: In HSE06's charge +1 it brings the new bonds Si56–H241 and Si66–H241. In HSE06's charge −1 it brings the new bond Si62–H241.", "Bare: Other charges were tried only in r²SCAN, which gave none that HSE06 took up. This cell can't show a shallow level.", "With the passivant: At a level outside the gap of Si₀.₇₅Ge₀.₂₅, one of the two charges would in time give its carrier to those bands. It stays at the defect here, since this thin cell's gap is wider or its own atoms hold it."], "conventions": "Edges, levels and orbitals count from each functional's own valence edge of Si₀.₇₅Ge₀.₂₅, where that layer comes nearest to the bare defect, though a lone interstitial inside that layer counts from the edge at its own place. A built-in field makes that edge vary with depth, which moves any energy that changes the charge. A binding energy is what it takes to remove the passivant, and a reaction energy is negative where passivation gives energy off. An energy at an edge or at mid-gap has the Fermi level there in Si₀.₇₅Ge₀.₂₅, and each defect in its lowest held charge. Atoms keep their numbers in the clean stack, added ones follow those, and z runs across the layers. Each near atom is at its periodic image nearest the defect, so a bond may cross the cell's edge. An IAO charge is an atom's charge in our DFT code's intrinsic atomic orbitals.", "band_edges_eV": {"HSE06": {"Si₀.₇₅Ge₀.₂₅": {"valence": 0.0, "conduction": 0.91}, "Si": {"valence": -0.26, "conduction": 0.87}}, "HISS": {"Si₀.₇₅Ge₀.₂₅": {"valence": 0.0, "conduction": 1.17}, "Si": {"valence": -0.28, "conduction": 1.13}}, "TASK": {"Si₀.₇₅Ge₀.₂₅": {"valence": 0.0, "conduction": 0.83}, "Si": {"valence": -0.25, "conduction": 0.76}}, "r²SCAN": {"Si₀.₇₅Ge₀.₂₅": {"valence": 0.0, "conduction": 0.57}, "Si": {"valence": -0.24, "conduction": 0.52}}, "G₀W₀ from HSE06, in the bulk crystal, on HSE06's scale, with no like correction to the defect's levels": {"known_error": "G₀W₀'s edges aren't shown to be better than the hybrids'. It has no vertex terms or vibrations, its gap of Si is 1.41 eV, or 26% over the 1.12 measured at room temperature, and a start from r²SCAN made seven crystals' gaps 6 to 15% narrower.", "Si₀.₇₅Ge₀.₂₅": {"valence": -0.55, "conduction": 0.62}, "Si": {"valence": -0.81, "conduction": 0.6}}}, "binding_energy_eV": {"against a free H atom": {"with both in charge 0": {"HSE06": 1.7, "HISS": 1.81, "r²SCAN": 1.81}, "at the valence edge": {"HSE06": 1.7, "HISS": 1.85, "r²SCAN": 1.81}, "at mid-gap": {"HSE06": 1.7, "HISS": 1.81, "r²SCAN": 1.81}, "at the conduction edge": {"HSE06": 1.84, "HISS": 1.92, "r²SCAN": 1.86}}, "against interstitial H, as found at one place 8.3 Å into the Si₀.₇₅Ge₀.₂₅": {"at the valence edge, where HSE06 gives that the charge +1": {"HSE06": 0.54, "r²SCAN": 0.76}, "at mid-gap, where HSE06 gives that the charge +1": {"HSE06": 0.99, "r²SCAN": 0.98}, "at the conduction edge, where HSE06 gives that the charge −1": {"HSE06": 0.68, "r²SCAN": 0.74}}}, "reaction_energy_at_mid-gap_eV": {"exchanging atoms with H₂ molecules": {"HSE06": 0.56, "HISS": 0.45, "r²SCAN": 0.52}}, "effect on the gap of Si₀.₇₅Ge₀.₂₅": {"bare, it is neutral across the gap; with the passivant, it has a deep level in the gap": ["HSE06", "HISS", "TASK", "r²SCAN"]}, "lowest_held_charges_as_the_Fermi_level_rises_through_that_gap": {"bare": {"HSE06": ["0"], "HISS": ["0"], "TASK": ["0"], "r²SCAN": ["0"]}, "passivated": {"HSE06": ["0", "−1"], "HISS": ["+1", "0", "−1"], "TASK": ["0", "−1"], "r²SCAN": ["0", "−1"]}}, "charge_transition_levels_eV": {"bare": "No deep level was found.", "passivated": {"+1/0": {"HSE06": -0.04, "HISS": 0.04, "TASK": -0.23, "r²SCAN": -0.24}, "0/−1": {"HSE06": 0.78, "HISS": 1.06, "TASK": 0.64, "r²SCAN": 0.52}}}, "agreement_of_the_functionals": {"spread_of_the_binding_energy_at_mid-gap": "0.11 eV, or 6% of HSE06's binding energy", "all_give_the_reaction_with_the_elements_one_sign": true}, "bare_at_mid-gap_in_HSE06": [{"charge": "0", "net_spin_moment_mu_B": 0, "atoms": [{"atom": "C241", "bonds_angstrom": {"Si82": 1.989, "Si107": 2.007, "Si102": 2.008, "Si87": 2.013}, "bond_angles_degrees": [108.2, 108.8, 109.2, 109.4, 110.3, 110.9], "iao_charge": -0.82}], "new_bonds_angstrom": {"Si82–C241": 1.99, "Si87–C241": 2.01, "Si102–C241": 2.01, "Si107–C241": 2.01}, "largest_move_of_a_host_atom_angstrom": {"within 5 Å": 0.35, "beyond": 0.09}, "included_correction_for_periodic_images_eV": 0.0}], "passivated_in_HSE06": [{"charge": "+1", "net_spin_moment_mu_B": 0, "atoms": [{"atom": "C241", "bonds_angstrom": {"H242": 1.111, "Si82": 1.966, "Si107": 1.974, "Si102": 1.975}, "bond_angles_degrees": [102.7, 102.7, 104.6, 114.3, 114.5, 115.7], "iao_charge": -0.79}, {"atom": "H242", "bonds_angstrom": {"C241": 1.111}, "iao_charge": 0.14}], "new_bonds_angstrom": {"Si82–C241": 1.97, "Si102–C241": 1.98, "Si107–C241": 1.97, "C241–H242": 1.11}, "largest_move_of_a_host_atom_angstrom": {"within 5 Å": 0.59, "beyond": 0.11}, "localised_orbitals": [{"eV": 0.1, "spin": "both", "filling": 0.0, "share_on_the_near_atoms": 0.6, "largest_shares": {"Si87": 0.31, "H242": 0.09}}], "included_correction_for_periodic_images_eV": 0.05}, {"charge": "0", "net_spin_moment_mu_B": 1, "atoms": [{"atom": "C241", "bonds_angstrom": {"H242": 1.115, "Si82": 1.955, "Si107": 1.958, "Si102": 1.959}, "bond_angles_degrees": [101.8, 101.8, 102.4, 115.1, 115.3, 117.0], "iao_charge": -0.83}, {"atom": "H242", "bonds_angstrom": {"C241": 1.115}, "iao_charge": 0.15}, {"atom": "Si87", "bonds_angstrom": {"Si74": 2.298, "Si77": 2.306, "Si94": 2.311}, "bond_angles_degrees": [115.6, 116.5, 117.7], "iao_charge": -0.06, "iao_charge_in_the_clean_stack": 0.0}], "new_bonds_angstrom": {"Si82–C241": 1.95, "Si102–C241": 1.96, "Si107–C241": 1.96, "C241–H242": 1.12}, "largest_move_of_a_host_atom_angstrom": {"within 5 Å": 0.45, "beyond": 0.11}, "hirshfeld_spins": {"Si87": 0.44}, "hyperfine_couplings_MHz": [{"atom": "Si87", "isotope": "Si-29", "isotropic": -137.4, "principal_values": [-270.5, -70.9, -70.8]}, {"atom": "C241", "isotope": "C-13", "isotropic": 72.9, "principal_values": [65.3, 65.4, 88.1]}, {"atom": "H242", "isotope": "H-1", "isotropic": -26.6, "principal_values": [-44.9, -44.8, 9.8]}, {"atom": "Si74", "isotope": "Si-29", "isotropic": 14.9, "principal_values": [13.6, 14.4, 16.6]}], "included_correction_for_periodic_images_eV": 0.0, "near_atoms_angstrom": {"H242": [0.15, -0.44, -0.31], "C241": [-0.15, 0.44, 0.31], "Si107": [1.49, 0.8, 1.31], "Si102": [-1.67, -0.27, 1.31], "Si82": [-0.59, 1.77, -1.05], "Si87": [0.67, -2.04, -1.67], "Si117": [-1.22, -2.16, 2.71], "Si114": [2.3, -1.01, 2.69], "Si95": [3.43, 1.34, 0.01], "Si92": [-3.55, -1.04, 0.02], "Ge72": [-2.39, 1.25, -2.61], "Si94": [1.24, -3.56, -0.02], "Ge78": [1.14, 2.44, -2.65], "Si77": [-1.29, -2.4, -2.83], "Si74": [2.43, -1.17, -2.86], "Ge93": [-1.27, 3.75, 0.08], "Si112": [-2.48, 1.39, 2.78], "Si118": [1.15, 2.61, 2.78], "Si104": [2.98, -2.85, 1.38]}}, {"charge": "−1", "net_spin_moment_mu_B": 0, "atoms": [{"atom": "C241", "bonds_angstrom": {"H242": 1.128, "Si107": 1.936, "Si102": 1.937, "Si82": 1.94}, "bond_angles_degrees": [99.2, 100.0, 100.1, 116.3, 116.4, 118.9], "iao_charge": -0.88}, {"atom": "H242", "bonds_angstrom": {"C241": 1.128}, "iao_charge": 0.17}], "new_bonds_angstrom": {"Si82–C241": 1.94, "Si102–C241": 1.94, "Si107–C241": 1.94, "C241–H242": 1.13}, "largest_move_of_a_host_atom_angstrom": {"within 5 Å": 0.34, "beyond": 0.13}, "localised_orbitals": [{"eV": 0.56, "spin": "both", "filling": 1.0, "share_on_the_near_atoms": 0.65, "largest_shares": {"Si87": 0.29, "H242": 0.11, "C241": 0.06, "Si77": 0.04}}], "included_correction_for_periodic_images_eV": 0.02}], "hydrogen's_vibrations_in_r²SCAN": {"charge": "0", "stretches_with_only_that_bond's_atoms_moving_per_cm": [{"bond": "C241–H242", "length_angstrom": 1.121, "with_H": {"harmonic": 2554, "anharmonic_fundamental": 2183}, "with_D": {"harmonic": 1875, "anharmonic_fundamental": 1687}}], "harmonic_modes_of_its_H_with_all_other_atoms_held_per_cm": [908, 919, 2461], "their_zero_point_energy_eV": {"H": 0.266, "D": 0.188}}, "higher_forms_with_the_passivant": {"charge +1": {"r²SCAN": [{"eV_higher": 0.04, "net_spin_moment_mu_B": 0, "new_bonds_angstrom": {"Si82–C241": 1.97, "Si87–C241": 1.98, "Si102–C241": 1.98, "C241–H242": 1.12}}, {"eV_higher": 0.11, "net_spin_moment_mu_B": 0, "new_bonds_angstrom": {"Si87–C241": 1.99, "Si102–C241": 1.98, "Si107–C241": 1.98, "C241–H242": 1.12}}, {"eV_higher": 0.33, "net_spin_moment_mu_B": 0, "new_bonds_angstrom": {"Si74–H242": 1.62, "Si82–C241": 2.01, "Si87–C241": 1.95, "Si87–H242": 1.6, "Si102–C241": 2.02, "Si107–C241": 2.03}, "broken_bonds_angstrom": {"Si74–Si87": 3.2}}]}, "charge 0": {"r²SCAN": [{"eV_higher": 0.05, "net_spin_moment_mu_B": 1, "new_bonds_angstrom": {"Si82–C241": 1.95, "Si87–C241": 1.97, "Si107–C241": 1.97, "C241–H242": 1.12}}, {"eV_higher": 0.29, "net_spin_moment_mu_B": 1, "new_bonds_angstrom": {"Si87–C241": 1.97, "Si102–C241": 1.97, "Si107–C241": 1.97, "C241–H242": 1.13}}, {"eV_higher": 0.58, "net_spin_moment_mu_B": 1, "new_bonds_angstrom": {"Si82–C241": 1.96, "Si87–C241": 1.97, "Si107–C241": 1.98, "C241–H242": 1.1}}, {"eV_higher": 0.93, "net_spin_moment_mu_B": 1, "new_bonds_angstrom": {"Si74–H242": 1.65, "Si82–C241": 2.0, "Si87–C241": 1.95, "Si87–H242": 1.63, "Si102–C241": 2.0, "Si107–C241": 2.01}, "broken_bonds_angstrom": {"Si74–Si87": 3.28}}]}, "charge −1": {"r²SCAN": [{"eV_higher": 0.06, "net_spin_moment_mu_B": 0, "new_bonds_angstrom": {"Si82–C241": 1.93, "Si87–C241": 1.95, "Si107–C241": 1.96, "C241–H242": 1.14}}, {"eV_higher": 0.1, "net_spin_moment_mu_B": 0, "new_bonds_angstrom": {"Si82–C241": 1.94, "Si87–C241": 1.94, "Si102–C241": 1.96, "C241–H242": 1.14}}, {"eV_higher": 0.27, "net_spin_moment_mu_B": 0, "new_bonds_angstrom": {"Si82–C241": 1.86, "Si87–H242": 1.51, "Si102–C241": 1.86, "Si107–C241": 1.86}}, {"eV_higher": 0.32, "net_spin_moment_mu_B": 0, "new_bonds_angstrom": {"Si82–C241": 1.94, "Si87–C241": 1.95, "Si107–C241": 1.96, "C241–H242": 1.11}}, {"eV_higher": 0.38, "net_spin_moment_mu_B": 0, "new_bonds_angstrom": {"Si82–C241": 1.95, "Si87–C241": 2.02, "Si87–H242": 1.76, "Si102–C241": 1.96, "Si107–C241": 2.02, "Si107–H242": 1.76}}]}}, "run_times": ["r²SCAN relaxation in our DFT code, 30 runs (240 to 241 atoms): 38 to 621 s each on 16 vCPUs (AMD EPYC, Intel Xeon).", "search of the defect's forms with the learned potential PET-MAD, 6 runs (240 to 241 atoms): 219 to 437 s each on 16 vCPUs (AMD EPYC, Intel Xeon).", "r²SCAN single point with a search for lower states in our DFT code, 4 runs (240 to 241 atoms): 121 to 580 s each on 16 vCPUs (AMD EPYC, Intel Xeon).", "r²SCAN rough single points on the proposed forms in our DFT code, 20 runs (240 to 241 atoms): 20 to 389 s each on 16 vCPUs (AMD EPYC, AMD EPYC 9755, Intel Xeon, Intel Xeon 6975P-C).", "r²SCAN relaxation in our DFT code, 38 runs (240 to 241 atoms): 9 to 27 s each on one H100.", "relaxations with a learned potential, and not DFT, 14 runs (240 to 241 atoms): 4 to 13 s each on one shared H100.", "r²SCAN single point with a search for lower states in our DFT code, 4 runs (240 to 241 atoms): 12 to 20 s each on one H100.", "HSE06 relaxation in our DFT code, 7 runs (240 to 241 atoms): 14 to 30 s each on one H200.", "HSE06 single point with a search for lower states in our DFT code, 4 runs (240 to 241 atoms): 34 to 51 s each on one H200.", "HSE06 relaxation in our DFT code, 4 runs (240 to 241 atoms): 17 to 27 s each on one H100.", "HSE06 single point with a search for lower states in our DFT code, 4 runs (240 to 241 atoms): 36 to 47 s each on one H100.", "HISS single point with a search for lower states in our DFT code, 4 runs (240 to 241 atoms): 51 to 75 s each on one H100.", "HISS single point with a search for lower states in our DFT code (240 atoms): 59 s on one H200.", "TASK single point with a search for lower states in our DFT code, 4 runs (240 to 241 atoms): 11 to 22 s each on one H100.", "TASK single point with a search for lower states in our DFT code (240 atoms): 140 s on 16 vCPUs (AMD EPYC).", "r²SCAN displacements of hydrogen in our DFT code (241 atoms): 1,878 s on 16 vCPUs (Intel Xeon 6975P-C)."]}